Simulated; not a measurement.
{"material": "amorphous Ga₂O₃", "defect": "In in place of Ga", "method": "These results are calculated by density functional theory, in the hybrid HSE06 unless a key names another functional. The film is modelled by 6 periodic cells, with no surface, which were chosen from 8 for a low energy and a wide gap. First the learned potential PET-MAD-S 1.6 quenched them from the melt at about 50 K/ps, with springs to keep hot anions from pairing. r²SCAN then aged each by keeping whichever of over 100 local disturbances lowered it, and r²SCAN+rVV10 relaxed it to zero stress. Plain r²SCAN then relaxed its atoms once more. Each site is a random Ga atom of a cell. The film only relaxes about the defect, and isn't melted or annealed with it, so an impurity that was there during growth may be bonded otherwise. Our plane-wave PAW DFT code relaxed each charge at fixed volume and spin, first in r²SCAN (500 eV) from distorted starts and from the neighbouring charges' structures, and then in HSE06 (450 eV) from the best of those, at the k-point (¼, ¼, ¼), with Γ too for the band edges. Spin–orbit coupling and zero-point motion are left out. Charged cells have Kumagai and Oba's correction, and vertical levels that of Gake et al., both in our own code, with the film's dielectric constants from perturbation theory in r²SCAN, at Γ in one to three of its cells.", "known_error": "In our tests, mostly on vacancies, H and main-group guests in oxides and nitrides, a site's thermodynamic level in HSE06 moved by 0.05 eV in VASP at the same structures (root mean square), by 0.2 in a cell four times as large, and by 0.2 with 60% more starts, which moved a mean of six sites by 0.1. Most hardly moved, and a few by 1 eV or more. Those starts moved HSE06's vertical levels by 0.4 eV, and formation energies in both HSE06 and r²SCAN by 0.2, apart from two sites in Si₃N₄. Where we compared them, HSE06's gaps of such cells lay from about 1.5 eV under measured ones (SiO₂ and AlN) to about 1 over (Nb₂O₅), so whether a level near an edge is in a real film's gap isn't settled.", "check_against_measurements": "In HSE06, eleven vertical levels in amorphous oxides were 0.9 eV from measured absorption, photoemission and detrapping energies (root mean square), which misses our bar of 0.6, though an absorption also has the attraction that these leave out. The error in a change was 1.2 eV, against 2.1 for predicting none. HSE06's thermodynamic levels in two silicate glasses failed against redox potentials in melts: under 80% of pairs were in order, and changes were worse than predicting none. A melt compensates each charge and these cells don't, and the errors follow the defect's charge, by about 1 eV for each unit.", "definitions": "A level is the Fermi level at which two relaxed charges are equal in energy, whatever barrier lies between them. A vertical level keeps the atoms of its first charge, and has no attraction between electron and hole. Each method's edges are its own highest filled and lowest empty levels of the same cell with nothing added. They can be tail states, and they and the film's own traps can lie on the miscoordinated atoms that a fast quench leaves. U is the level at which a charge gains an electron less that at which it loses one. It is given only at sites where every carrier is on or beside the defect, and the spin on the In changes in both steps with no bond between anions made or broken, so its mean needn't be the difference of the mean levels. A carrier counts as spread if under about half of it lies in a sphere of 15 atoms' volume. So small a cell can't hold a shallow, hydrogen-like state. A state with no unpaired electron is spin-restricted. Each method has its own state of each charge, which is the lowest that it found, except that one with a spread carrier has to be 0.7 eV lower to count, and one with a carrier trapped elsewhere 0.5 eV. Charges that weren't tried can be lower, as the film itself can trap further carriers. A bond is any contact within 0.45 Å of the covalent radii's sum that no third atom bridges at over 80°. Formation energies have the Fermi level at the method's own valence edge, and exchange atoms with tetragonal In and α-Ga. They leave out what the glass itself gained, where undoing the defect shows a gain. If the In held all the change, its formal valence would be the charge plus 3. An atom's spin or share is that in its Voronoi cell.", "charges_tried": ["+1", "0", "−1", "−2"], "site": "6 of 6", "place_angstrom": [6.28, 8.05, 6.69], "bonds_of_the_Ga_that_was_there_in_r2scan": "O at 1.84, O at 1.86, O at 1.91, O at 1.96, O at 2.09 Å", "the_host_cells_atoms_by_number_of_bonds_in_r2scan": {"Ga": {"4": 22, "5": 18, "6": 2}, "O": {"2": 3, "3": 56, "4": 4}}, "structure_before_relaxing_made_from_the_r2scan_host": {"lattice_angstrom": [[10.767, -0.296, 0.068], [-0.297, 10.896, -0.041], [0.068, -0.041, 10.843]], "positions_angstrom": {"Ga1": [1.14, 9.29, 4.59], "Ga2": [8.13, 7.17, 9.25], "Ga3": [4.79, 4.86, 0.23], "Ga4": [2.76, 0.01, 2.78], "Ga5": [1.93, 0.48, 8.75], "Ga6": [10.46, 2.01, 8.88], "Ga7": [9.62, 10.47, 2.36], "Ga8": [2.63, 6.65, 9.75], "Ga9": [4.43, 1.13, 6.6], "Ga10": [5.37, 4.27, 3.19], "Ga11": [-0.05, 8.77, 7.74], "Ga12": [5.37, 4.88, 6.39], "Ga13": [1.69, 6.55, 6.71], "Ga14": [8.33, 4.07, 7.97], "Ga15": [5.57, 1.28, 2.25], "Ga16": [6.08, 7.31, 3.98], "Ga17": [6.95, 11.04, 4.67], "Ga18": [4.02, 10.32, 0.0], "Ga19": [9.45, 6.31, 5.85], "Ga20": [8.25, 4.19, 0.0], "Ga21": [5.65, 3.15, 8.64], "Ga22": [2.65, 7.14, 3.75], "Ga23": [8.39, 2.48, 2.87], "Ga24": [3.41, 2.12, 11.18], "Ga25": [9.33, 2.96, 5.45], "Ga26": [10.01, 5.32, 2.82], "Ga27": [4.48, 9.49, 4.92], "Ga28": [5.53, 7.92, 10.11], "Ga29": [7.33, 6.42, 1.52], "Ga30": [8.85, 9.33, 5.57], "Ga31": [0.51, 1.8, 3.92], "Ga32": [7.67, 0.89, 7.79], "Ga33": [1.18, 8.7, 1.13], "Ga34": [2.63, 3.78, 7.97], "Ga35": [0.85, 4.3, 10.81], "Ga36": [6.8, 9.46, 1.71], "Ga37": [7.45, 1.35, 10.71], "Ga38": [3.2, 9.1, 7.88], "Ga39": [9.34, 10.01, 10.29], "Ga40": [2.76, 3.79, 5.13], "Ga41": [2.18, 4.18, 2.38], "O42": [0.66, 10.89, 3.37], "O43": [6.39, 8.95, 4.95], "O44": [4.17, 9.08, 9.45], "O45": [4.62, 4.16, 4.86], "O46": [1.85, 3.05, 0.83], "O47": [8.11, 0.2, 9.44], "O48": [8.92, 5.49, 1.32], "O49": [6.5, -0.11, 2.95], "O50": [2.04, 2.83, 3.69], "O51": [9.03, 2.27, 7.66], "O52": [2.38, 5.37, 3.85], "O53": [0.07, 2.28, 5.57], "O54": [6.5, 7.65, 8.47], "O55": [3.31, 2.58, 6.48], "O56": [-0.04, 7.01, 7.15], "O57": [5.67, 0.92, 0.41], "O58": [4.03, 4.42, 1.88], "O59": [1.33, 8.23, 2.96], "O60": [5.92, 6.48, 5.75], "O61": [3.74, 1.43, 2.11], "O62": [6.7, 3.9, 7.17], "O63": [8.67, 10.06, 3.92], "O64": [8.17, 10.5, 0.97], "O65": [7.73, 10.59, 6.42], "O66": [5.39, 0.42, 5.21], "O67": [0.04, 0.58, 9.38], "O68": [8.01, 1.86, 4.66], "O69": [8.22, 2.55, 1.02], "O70": [10.43, 9.47, 0.98], "O71": [10.1, 3.4, 10.07], "O72": [6.35, 2.79, 2.83], "O73": [1.39, 9.46, 8.58], "O74": [2.65, 9.86, 1.26], "O75": [4.5, 3.23, 10.19], "O76": [6.45, 5.7, 3.11], "O77": [9.35, 8.56, 9.07], "O78": [8.32, 7.74, 6.36], "O79": [4.35, 6.46, 10.46], "O80": [1.32, 7.36, -0.02], "O81": [1.92, 4.76, 6.51], "O82": [9.19, 4.58, 6.39], "O83": [7.26, 7.95, 2.61], "O84": [0.71, 5.12, 1.68], "O85": [3.22, 0.03, 7.41], "O86": [4.56, 8.86, 6.66], "O87": [2.82, 10.2, 4.4], "O88": [4.4, 4.49, 7.96], "O89": [2.01, 4.9, 9.48], "O90": [1.53, 2.37, 8.52], "O91": [10.02, 1.42, 2.63], "O92": [5.3, 9.14, 0.75], "O93": [4.32, 7.93, 3.7], "O94": [5.84, 1.42, 7.87], "O95": [7.25, 7.6, 0.01], "O96": [9.37, 3.82, 3.69], "O97": [3.19, 0.66, 10.14], "O98": [7.31, 2.98, 9.57], "O99": [10.65, 9.31, 6.05], "O100": [2.78, 7.21, 8.01], "O101": [6.56, 5.01, 0.49], "O102": [8.53, 5.39, 9.23], "O103": [2.04, 7.79, 5.41], "O104": [9.96, 6.56, 4.15], "In105": [6.28, 8.05, 6.69]}}, "gap_in_hse06_ev": 3.7, "gap_in_r2scan_ev": 2.48, "levels": [{"charges": "+1/0", "above_valence_edge_in_hse06_ev": 0.76, "below_conduction_edge_in_hse06_ev": 2.94, "above_valence_edge_in_r2scan_ev": -0.01, "notes_on_hse06": ["Here a carrier lies mainly on the film's atoms beyond the defect's first neighbours at charge +1, in a trap that the film has anyway or that the defect made."]}, {"charges": "0/−1", "above_valence_edge_in_hse06_ev": 4.74, "below_conduction_edge_in_hse06_ev": -1.04, "above_valence_edge_in_r2scan_ev": 3.76, "notes_on_hse06": ["Here it lies above the conduction edge, so charge −1 is at best metastable."]}, {"charges": "−1/−2", "above_valence_edge_in_hse06_ev": 3.28, "below_conduction_edge_in_hse06_ev": 0.42, "above_valence_edge_in_r2scan_ev": 2.41, "notes_on_hse06": ["Here neither charge is the lowest anywhere in the gap."]}, {"charges": "0/−2", "above_valence_edge_in_hse06_ev": 4.01, "below_conduction_edge_in_hse06_ev": -0.31, "above_valence_edge_in_r2scan_ev": 3.08, "notes_on_hse06": ["Here it lies above the conduction edge, so charge −2 is at best metastable."]}], "vertical_levels": [{"from_charge": "−1", "to_charge": "0", "above_valence_edge_in_hse06_ev": 1.86, "below_conduction_edge_in_hse06_ev": 1.84}, {"from_charge": "−1", "to_charge": "−2", "above_valence_edge_in_hse06_ev": 4.42, "below_conduction_edge_in_hse06_ev": -0.72, "notes_on_hse06": ["Here it lies within the conduction band."]}, {"from_charge": "−2", "to_charge": "−1", "above_valence_edge_in_hse06_ev": 2.02, "below_conduction_edge_in_hse06_ev": 1.68}], "u_by_charge_in_hse06_ev": {"−1": -1.46}, "states_in_hse06": [{"charge": "+1", "unpaired_electrons": 1, "carriers": "some trapped elsewhere in the film", "lowest_of_the_charges_tried_at_fermi_levels": "below 0.76 eV", "formation_energy_in_r2scan_ev": 1.03, "correction_included_in_hse06_ev": 0.26, "bonds_of_the_added_In": "O at 2.00, O at 2.07, O at 2.10, O at 2.12, O at 2.18 Å", "atoms_with_most_spin": [{"atom": "O55", "spin": 0.81, "from_the_added_atom_angstrom": 6.2, "bonds": "Ga at 1.94, Ga at 2.02, Ga at 2.28 Å"}, {"atom": "O88", "spin": 0.16, "from_the_added_atom_angstrom": 4.7, "bonds": "Ga at 1.86, Ga at 1.91, Ga at 1.98 Å"}], "other_minima": [{"uncorrected_energy_over_this_in_hse06_ev": 0.47, "unpaired_electrons": 1}, {"uncorrected_energy_over_this_in_hse06_ev": 0.51, "unpaired_electrons": 1, "carriers": "on or beside the defect"}], "unpaired_electrons_tried_in_either_method": [1], "starts": {"HSE06": 3, "r²SCAN": 9}, "largest_force_ev_per_angstrom": 0.039, "relaxed_positions_of_atoms_that_moved_over_0.15_angstrom": {"Ga2": [8.18, 7.11, 9.42], "Ga34": [2.45, 3.86, 8.03], "O43": [6.31, 9.02, 4.82], "O54": [6.53, 7.49, 8.64], "O62": [6.66, 4.09, 7.36], "O65": [7.68, 10.45, 6.47], "O86": [4.47, 9.03, 6.62], "O88": [4.26, 4.16, 7.74], "O104": [10.09, 6.47, 4.17], "In105": [6.38, 8.25, 6.8]}}, {"charge": "0", "unpaired_electrons": 0, "lowest_of_the_charges_tried_at_fermi_levels": "above 0.76 eV", "formation_energy_in_r2scan_ev": 1.01, "bonds_of_the_added_In": "O at 2.01, O at 2.07, O at 2.10, O at 2.13, O at 2.18 Å", "unpaired_electrons_tried_in_either_method": [0], "starts": {"HSE06": 1, "r²SCAN": 8}, "largest_force_ev_per_angstrom": 0.006, "relaxed_positions_of_atoms_that_moved_over_0.15_angstrom": {"Ga2": [8.18, 7.12, 9.41], "O43": [6.3, 9.05, 4.82], "O54": [6.53, 7.49, 8.64], "O78": [8.46, 7.78, 6.28], "In105": [6.4, 8.27, 6.8]}}, {"charge": "−1", "unpaired_electrons": 1, "carriers": "on or beside the defect", "formation_energy_in_r2scan_ev": 4.77, "correction_included_in_hse06_ev": 0.02, "bonds_of_the_added_In": "O at 2.04, O at 2.09, O at 2.11, O at 2.16, O at 2.23, Ga at 2.92 Å", "atoms_with_most_spin": [{"atom": "Ga32", "spin": 0.37, "from_the_added_atom_angstrom": 2.9, "bonds": "O at 1.84, O at 1.86, O at 1.90, In at 2.92 Å"}, {"atom": "In105", "spin": 0.15}, {"atom": "O65", "spin": 0.13, "from_the_added_atom_angstrom": 2.9, "bonds": "Ga at 1.86, Ga at 1.88, Ga at 1.96 Å"}], "other_minima": [{"uncorrected_energy_over_this_in_hse06_ev": -0.42, "unpaired_electrons": 1, "carriers": "some spread over the cell"}], "unpaired_electrons_tried_in_either_method": [1], "starts": {"HSE06": 2, "r²SCAN": 11}, "largest_force_ev_per_angstrom": 0.012, "relaxed_positions_of_atoms_that_moved_over_0.15_angstrom": {"Ga2": [8.16, 7.08, 9.42], "Ga25": [9.34, 2.89, 5.59], "Ga32": [7.09, 0.09, 7.89], "O51": [9.2, 2.5, 7.59], "O54": [6.46, 7.29, 8.68], "O65": [7.85, 10.72, 6.34], "O71": [10.08, 3.3, 10.18], "O78": [8.42, 7.83, 6.29], "O82": [9.04, 4.66, 6.27], "O86": [4.34, 8.85, 6.59], "O94": [5.67, 1.35, 7.93], "O95": [7.32, 7.64, 0.16], "In105": [6.32, 8.26, 6.89]}}, {"charge": "−2", "unpaired_electrons": 0, "carriers": "on or beside the defect", "formation_energy_in_r2scan_ev": 7.18, "correction_included_in_hse06_ev": 0.36, "bonds_of_the_added_In": "O at 2.10, O at 2.13, O at 2.16, O at 2.24, O at 2.35, Ga at 2.59 Å", "unpaired_electrons_tried_in_either_method": [0, 2], "starts": {"HSE06": 1, "r²SCAN": 31}, "largest_force_ev_per_angstrom": 0.018, "relaxed_positions_of_atoms_that_moved_over_0.15_angstrom": {"Ga2": [8.12, 7.08, 9.42], "Ga28": [5.51, 7.81, 10.22], "Ga30": [8.91, 9.49, 5.51], "Ga32": [7.08, -0.13, 7.91], "O43": [6.31, 9.1, 4.91], "O51": [9.26, 2.58, 7.59], "O54": [6.4, 7.13, 8.71], "O60": [5.98, 6.58, 5.86], "O65": [7.93, 10.85, 6.31], "O71": [10.09, 3.28, 10.21], "O78": [8.44, 7.87, 6.29], "O79": [4.26, 6.43, 10.6], "O82": [9.01, 4.68, 6.23], "O86": [4.23, 8.75, 6.54], "O94": [5.7, 1.34, 7.96], "O95": [7.32, 7.64, 0.17], "O96": [9.52, 3.76, 3.69], "O102": [8.67, 5.34, 9.29], "In105": [6.27, 8.38, 7.03]}}]}